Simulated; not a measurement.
{"formula": "MnFe7", "space_group": "Im-3m", "property": "orbital make-up of the electronic states", "method": {"name": "r²SCAN, with Löwdin's projections of the states", "program": "our DFT code", "known_error": "In our tests on 61 crystals, our DFT code and VASP agreed within 0.05 eV on a centre and 1 point on a share nine times in ten, but another choice of orbitals often changes a share by 10 to 60% of itself, and typically moves a centre by 0.1 eV, or by 0.3 for an early metal's d and 0.7 for a metal's p."}, "notes": ["Our DFT code projects the states on free atoms' orbitals, made orthogonal by Löwdin's method, and our own script averages over energy, so counts and shares are approximate.", "A shell's centre is the mean energy of the middle 80% of its filled states, over all its element's atoms, and its marks are the means around their 10% and 90% points. Its count includes its share of the bonds, so a formally empty shell has one too.", "Energies are from the Fermi level, and states are counted down to −12 eV. A shell may have gaps between its marks, so its centre is a mean and needn't be a level. Weight in a distant band can pull a mark far out, and the centre too.", "Densities of states are of both spins, and are converged to about 5%, except beside narrow peaks and in dips. Those at the Fermi level are averaged over about 0.1 eV, so beside a steep edge they take in its tail.", "The rest of the states lies in shells that aren't named, such as most elements' outer s, or in no orbital, as between the atoms. Most metals' empty p shells aren't projected on, so their neighbours' counts and shares take in part of that weight.", "The remaining notes are on the crystal's structure and ground state.", "r²SCAN puts the magnetic metals Cr, Fe and Co too low in energy beside many of their compounds, so one that has been made can seem unstable, most of all where that element is among its competing phases.", "r²SCAN can give a metal moments that are too large, or that the real one lacks, and can choose the wrong order."], "structure": {"cell": {"a": 5.788}, "sites": [["Mn", "2a", 0, 0, 0], ["Fe", "6b", 0, 0.5, 0.5], ["Fe", "8c", 0.25, 0.25, 0.25]], "relaxed_in": "r²SCAN", "starting_structure": "a calculated one from the Open Quantum Materials Database"}, "values": {"filled_shells": {"Mn 3d": {"electrons_per_atom": 5.8, "centre_eV": -2.09, "lower_mark_eV": -4.3, "upper_mark_eV": -0.7}, "Fe 3d": {"electrons_per_atom": 6.7, "centre_eV": -2.36, "lower_mark_eV": -4.4, "upper_mark_eV": -0.7}}, "states_at_the_fermi_level_per_eV_per_atom": 0.59, "mean_states_per_eV_per_atom_in_ranges_from_the_fermi_level": {"−1.5 to 0 eV": 1.57, "−0.3 to 0 eV": 0.72, "0 to 0.3 eV": 0.68, "0 to 1.5 eV": 0.52}, "shares_at_the_fermi_level_percent": {"Fe 3d": 75, "Mn 3d": 12, "the rest": 13}, "states_at_the_fermi_level_per_eV_per_atom_of_its_element": {"Mn 3d": 0.58, "Fe 3d": 0.51}}, "ground_state": {"method": "r²SCAN", "program": "our DFT code", "energy_above_hull_meV_per_atom": 64, "magnetic_order": "ferromagnetic"}, "notes_on_the_results": {"notes": ["Within 1.5 eV of the Fermi level the density of states, per eV and atom and averaged over about 0.1 eV, is highest (2.24) at −1.05 eV. It stays above half of that from −2.48 to −0.38 eV, which reaches beyond those 1.5 eV. Within 1.5 eV of the Fermi level it is lowest (0.33) at +0.75 eV."]}, "run_times": {"this_property": ["Our DFT code, r²SCAN single point with density of states (8 atoms, 9×9×9 k-mesh, 16×16×16 k-mesh for the density of states, spin-polarised): 19 s on 16 vCPUs (AMD EPYC)."]}}